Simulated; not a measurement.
{"formula": "Ba2CuCr2F14", "space_group": "C2/c", "property": "relaxed structure and formation energy", "method": {"name": "r²SCAN+U (U = 3 eV on Cu and 1 eV on Cr)", "program": "dft", "known_error": "On oxides, oxysalts and halides of mono- and divalent Cu in our tests, each left out of the fit of its elements' energies, it missed measured formation enthalpies by 0.02 eV per atom on average. Its competing phases and elements may have used any of our builds. Put on one zero, their energies agreed within 0.13 meV per atom in nine of ten, but about one magnetic run in fifty ended in another state."}, "notes": ["The hull is built from a list of measured and predicted phases of these elements, in the same method. Most of those were relaxed by a learned potential and then loosely by DFT, which in a few left the potential's cell as it was.", "The energies of the metals with a U, and of O₂, F₂ and Cl₂, each have a shift that is fitted to measured formation enthalpies.", "In our tests on fluorides of Cr and Co, the method favoured the metal's higher valence by about 0.2 eV per metal atom, which bears on the energy above the hull.", "A label such as F1 counts that element's sites, in the structure's order.", "The formation energy is relative to bcc Ba, Cu's fitted energy, Cr's fitted energy and F₂'s fitted energy.", "Our list of phases has no other structure of this formula, so none was compared.", "The relaxed crystal is itself among the listed phases, one from the Materials Project.", "In our tests on five chlorides and bromides, the gap in r²SCAN with a U was up to 1.5 eV too narrow. We have tested no fluoride, whose gap may be several eV too narrow.", "r²SCAN+U can choose the wrong magnetic order, or give one to a crystal that really has none."], "caution": "Some of these results are doubtful; see the notes after them.", "structure": {"cell": {"a": 14.005, "b": 5.163, "c": 15.011, "beta": 91.64}, "sites": [["Ba", "8f", 0.1776, 0.4498, 0.1226], ["Cu", "4a", 0, 0, 0], ["Cr", "8f", 0.1253, 0.4877, 0.3766], ["F", "8f", 0.008, 0.4362, 0.8407], ["F", "8f", 0.0657, 0.0555, 0.1057], ["F", "8f", 0.0785, 0.3191, 0.4794], ["F", "8f", 0.1389, 0.2001, 0.3143], ["F", "8f", 0.1341, 0.2175, 0.9457], ["F", "8f", 0.1814, 0.3316, 0.7841], ["F", "8f", 0.2462, 0.4315, 0.4253]], "relaxed_in": "r²SCAN+U (U = 3 eV on Cu and 1 eV on Cr)", "before_relaxation": {"source": "a calculated one from the Materials Project", "space_group": "C2/c", "cell": {"a": 14.268, "b": 5.38, "c": 15.085, "beta": 91.01}, "sites": [["Ba", "8f", 0.1785, 0.4306, 0.127], ["Cu", "4a", 0, 0, 0], ["Cr", "8f", 0.1227, 0.4764, 0.3741], ["F", "8f", 0.0034, 0.435, 0.8482], ["F", "8f", 0.0646, 0.0589, 0.1051], ["F", "8f", 0.0847, 0.2896, 0.4764], ["F", "8f", 0.126, 0.2169, 0.2968], ["F", "8f", 0.1393, 0.2492, 0.9514], ["F", "8f", 0.1735, 0.3196, 0.7836], ["F", "8f", 0.2459, 0.3981, 0.4105]]}}, "values": {"formation_energy_eV_per_atom": -3.069, "energy_above_hull_meV_per_atom": 46, "band_gap_eV": 1.29, "gap_is_direct": false, "least_direct_gap_eV": 1.33, "density_g_per_cm3": 4.34, "volume_Å3_per_atom": 14.28, "magnetic_order": "antiferromagnetic", "kind_of_order_is_decided_in_this_method": false, "net_moment_μB_per_formula_unit": 0.0, "dimensions_of_bonding": 3, "is_polar": false, "nearest_neighbours_Å": {"Cr–F": 1.76, "Cu–F": 1.83, "Ba–F": 2.58}, "neighbours": {"Ba": "12 F at 2.58 to 3.21 Å [1 more F at 3.50 Å]", "Cu": "6 F (2 at 1.83, 2 at 2.01 and 2 at 2.35 Å) [CuF₆ octahedron, uneven bonds, angles 81 to 99°]", "Cr": "6 F at 1.76 to 1.90 Å [CrF₆ octahedron, angles 82 to 98°]", "F1": "1 Cr at 1.76 Å and 1 Ba at 2.74 Å", "F2": "1 Cu at 1.83 Å and 1 Ba at 2.58 Å", "F3": "1 Cr at 1.90 Å, 1 Cu at 2.01 Å (Cr–F–Cu 135°) and 1 Ba at 2.79 Å", "F4": "1 Cr at 1.77 Å and 2 Ba at 3.01 and 3.21 Å", "F5": "1 Cr at 1.84 Å, 1 Cu at 2.35 Å (Cr–F–Cu 123°) and 2 Ba at 2.96 and 2.98 Å", "F6": "1 Cr at 1.86 Å and 2 Ba at 2.67 and 2.80 Å", "F7": "1 Cr at 1.85 Å and 3 Ba (1 at 2.81, 1 at 2.98 and 1 at 3.20 Å)"}, "shortest_distances_of_other_pairs_Å": {"Cu–Cr": 3.61, "Ba–Cr": 3.65, "Ba–Cu": 3.83}, "lowest_mixture_of_other_formulas": [{"formula": "BaCrF6", "space_group": "C2/m", "share_of_atoms": 0.842, "formation_energy_eV_per_atom": -3.347, "structure_is_from": "the Materials Project"}, {"formula": "CuF2", "space_group": "P2_1/c", "share_of_atoms": 0.158, "formation_energy_eV_per_atom": -1.878, "structure_is_from": "the Materials Project"}], "energy_above_that_mixture_meV_per_atom": 46}, "notes_on_the_results": {"notes": ["DFT reaches this structure both by itself and after a learned potential has taken the relaxation's first steps. No distortion of lower symmetry was looked for, except any that an order of spins or orbitals brings, so the crystal may be unstable against one.", "Through its 12 F, Ba shares faces with 1 Ba and 2 Cr, edges with 3 Ba, 1 Cu and 2 Cr, and corners with 2 Ba, 2 Cu and 1 Cr. Through its 6 F, Cu shares edges with 2 Ba, and corners with 4 Ba and 4 Cr. Through its 6 F, Cr shares faces with 2 Ba, edges with 2 Ba, and corners with 1 Ba and 2 Cu.", "The magnetic order is undecided, since the lowest states are too close to rank with confidence.", "Occupations of the d shells' natural orbitals, out of 1 for each spin, with U = 1 eV on Cr and 3 eV on Cu: Cu, majority 1.00, 0.99 × 3, 0.98 and minority 1.00 × 2, 0.99, 0.98, 0.23; Cr, majority 0.97, 0.96, 0.37, 0.30, 0.29 and minority 0.30, 0.27, 0.20, 0.15, 0.14.", "The electrons with a U may settle in several states, and this is the lowest that a search found in this cell.", "The least direct gap lies at the zone-boundary point k = (0.5, 0.5, 0). Here k is in the reciprocal axes of the conventional cell."]}, "run_times": {"relaxation_and_ground_state": ["The learned potential PET-OMat, first guess at the structure, which DFT may not use (38 atoms): 12 s on 4 vCPUs (AMD EPYC).", "r²SCAN+U single point, 27 runs (spin-polarised): from 9 s (38 atoms, 12 k-points, light settings) to 84 s (38 atoms, 80 k-points) on 16 vCPUs, summing to 14 min.", "r²SCAN+U single point (38 atoms, 24 k-points, light settings): 31 s on 4 vCPUs (AMD EPYC).", "r²SCAN+U search for the lowest filling of the orbitals, 3 runs (38 atoms, 5 k-points, spin-polarised, light settings): 44 s to 12 min each on 4 vCPUs (AMD EPYC), summing to 24 min.", "r²SCAN+U relaxation, 2 runs (38 atoms, spin-polarised): 45 s (24 k-points, 7 steps) and 61 s (40 k-points, 9 steps) on 16 vCPUs (AMD EPYC).", "r²SCAN+U single point with band energies, 2 runs (38 atoms, 80 k-points, spin-polarised): 78 s (bands at 44 k-points) and 1.8 min (bands at 54 k-points) on 16 vCPUs (AMD EPYC).", "Together these used 6.7 vCPU-hours."]}}